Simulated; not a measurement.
{"formula": "MnGe2F6", "space_group": "C2/c", "property": "electric field gradients and quadrupole couplings", "method": {"name": "r²SCAN+U (U = 1.7 eV on Mn)", "program": "dft", "known_error": "In our tests on 74 crystals, none a known magnet or with a U, 83 quadrupole couplings lay typically 10% from the measured ones, but small ones can be far off, and in four salts with nearly degenerate d orbitals Fe's Mössbauer splittings were mostly 1.6 to 3 times too large."}, "notes": ["The gradients are for atoms at rest. Vzz is the tensor's principal value of largest size. A coupling is the size of eQVzz/h, for the isotope's tabulated quadrupole moment Q (Stone, IAEA, INDC(NDS)-0833, 2021). A site's number counts its element's sites in the structure's order.", "The gradients are those of the magnetic state, whose order, uneven filling of the orbitals or slight distortion can give a site a gradient or an asymmetry that the structure's symmetry forbids. Where it makes a site's atoms differ, the largest is given. An NQR line leaves out the hyperfine field of that order, which would split it.", "The remaining notes are on the crystal's structure and ground state.", "In our tests on five chlorides and bromides, the gap in r²SCAN with a U was up to 1.5 eV too narrow. We have tested no fluoride, whose gap may be several eV too narrow.", "r²SCAN+U can choose the wrong magnetic order, or give one to a crystal that really has none."], "caution": "Some of these results are doubtful; see the notes after them.", "values": {"sites": {"Mn": {"Vzz_1e21_V_per_m2": -2.69, "asymmetry": 0.21, "Vzz_axis": "at 25° to its shortest bond (to F)", "isotope": "55Mn", "quadrupole_coupling_size_MHz": 21.5, "highest_NQR_line_MHz": 6.38}, "Ge": {"Vzz_1e21_V_per_m2": -19.6, "asymmetry": 0.56, "isotope": "73Ge", "quadrupole_coupling_size_MHz": 92.7, "highest_NQR_line_MHz": 15.1}, "F1": {"Vzz_1e21_V_per_m2": 9.9, "asymmetry": 0.31}, "F2": {"Vzz_1e21_V_per_m2": -6.65, "asymmetry": 0.88}, "F3": {"Vzz_1e21_V_per_m2": 10.1, "asymmetry": 0.43}}}, "structure": {"cell": {"a": 9.235, "b": 10.943, "c": 5.589, "beta": 107.5}, "sites": [["Mn", "4e", 0, 0.0833, 0.25], ["Ge", "8f", 0.1529, 0.3759, 0.138], ["F", "8f", 0.1189, 0.3574, 0.4438], ["F", "8f", 0.1249, 0.0662, 0.6338], ["F", "8f", 0.1455, 0.2032, 0.1234]], "relaxed_in": "r²SCAN+U (U = 1.7 eV on Mn)", "starting_structure": "a calculated one from the Alexandria database"}, "ground_state": {"method": "r²SCAN+U", "program": "dft", "energy_above_hull_meV_per_atom": 120, "magnetic_order": "ferromagnetic", "kind_of_order_is_decided_in_this_method": false}, "notes_on_the_results": {"notes": ["By Löwdin's projections, Mn's d orbitals hold 5.17 electrons, and dxy + dx²−y² − (dxz + dyz)/2 − dz² is −0.01, with z along the axis of Vzz. These counts move charge from anions to cations, so they compare only between sites with like neighbours, and to about 0.03 electron. A positive imbalance makes Vzz more positive, but uneven p orbitals, which aren't counted, often outweigh it.", "Where the asymmetry is near 1, Vzz's sign and axis say little.", "The remaining notes are on the crystal's structure and ground state.", "Another structure of this formula, one built by analogy with a form of MnGe₂O₆, in space group P2_1/c, lies 70 meV per atom below the crystal.", "The magnetic order is undecided, since the lowest states are too close to rank with confidence.", "The gap depends on the order: in r²SCAN+U and on the same k-points, another state, with opposed spins and no net moment, has a gap that is 0.18 eV wider."]}, "run_times": {"this_property": ["r²SCAN+U single point with electric field gradients (18 atoms, 168 k-points, spin-polarised): 32 s on 16 vCPUs (AMD EPYC).", "r²SCAN+U single point (18 atoms, 168 k-points, spin-polarised): 45 s on 16 vCPUs (AMD EPYC).", "Together these used 21 vCPU-minutes."]}}